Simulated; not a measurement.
{"formula": "BaPtAuAl5", "space_group": "Imm2", "property": "surface energy and work function", "of": {"face": "(0 0 1)", "terminations": ["BaAl, with 2 Al at 1.63 Å and Pt at 2.38 Å beneath it as cut", "2 Al, with Au at 0.84 Å beneath it as cut"]}, "method": {"name": "r²SCAN on a slab", "program": "dft", "known_error": "In our r²SCAN tests, work functions were 0.2 eV too low on average and up to 0.7 (37 faces of 16 crystals), and five elements' mean surface energies within 21% of measurement; compounds' are untested."}, "notes": ["The surface stress is rough: in our test on one face of a metal, it went from 0.8 to 1.9 N/m with the mesh and the thickness.", "The cut breaks 19.3 Al–Al (3.02 to 3.24 Å), 19.3 Ba–Al (3.49 to 3.79 Å), 6.4 Ba–Pt (3.50 Å) and 3.2 Au–Al (2.45 Å) bonds per nm², for the two new faces together.", "The slab's two sides differ, so its energy and stress are their means, and any pair of numbers is in the order of the terminations.", "The slab is bare and stoichiometric. A learned potential (PET-OMat) chose its cut and starting positions, from which r²SCAN relaxed it, with its middle held. A reconstruction may have been missed, and no other thickness was tried.", "The values leave out spin–orbit coupling."], "structure": {"cell": {"a": 4.229, "b": 7.369, "c": 10.335}, "sites": [["Ba", "2a", 0, 0, 0], ["Pt", "2b", 0, 0.5, 0.2303], ["Au", "2b", 0, 0.5, 0.7628], ["Al", "2b", 0, 0.5, 0], ["Al", "4d", 0, 0.1826, 0.6576], ["Al", "4d", 0, 0.1933, 0.3441]], "relaxed_in": "r²SCAN", "starting_structure": "a calculated one from the Open Quantum Materials Database", "slab": {"atoms": 48, "thickness_A": 15.5, "surface_cell": {"a": 7.37, "b": 8.46, "gamma": 90.0}}}, "values": {"mean_surface_energy_J_per_m2": 1.06, "work_function_eV": [2.97, 4.29], "mean_tensile_surface_stress_averaged_over_directions_N_per_m": 0.1, "outer_atoms_move_out_from_slab_middle_A": [{"Al": 0.18, "Ba": -0.05}, {"Al": -0.18}]}, "ground_state": {"method": "r²SCAN", "program": "dft", "energy_above_hull_meV_per_atom": 0, "magnetic_order": "none"}, "notes_on_the_results": {"notes": ["Relaxing doubles the face's cell.", "Another cut of this face gives 1.09 J/m², as the mean of its two sides."]}, "run_times": {"this_property": ["The learned potential PET-OMat, first guess at the structure, which DFT may not use (8 atoms): 10 s on 4 vCPUs (Intel Xeon).", "The learned potential PET-OMat, screening and relaxations of candidate slabs, 3 runs (at most 112 atoms): from 44 s (1 face) to 3.5 min (13 faces) on 16 vCPUs, summing to 5.0 min.", "r²SCAN relaxation in a fixed cell, 5 runs (cell with vacuum): from 41 s (40 atoms, 20 k-points, 6 steps) to 1.8 min (48 atoms, 25 k-points, 9 steps) on 16 vCPUs, summing to 5.7 min.", "r²SCAN single point, 9 runs: from 21 s (8 atoms, 1,488 k-points) to 1.9 min (48 atoms, 56 k-points, cell with vacuum) on 16 vCPUs, summing to 7.8 min.", "Together these used 4.9 vCPU-hours.", "These runs were for 5 cuts of its faces together."]}}